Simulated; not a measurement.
{"material": "amorphous B₃₉Al₂₄Si₂₄P₁₃ oxide", "family": "silicate glasses and oxynitrides", "design": {"base": "B", "second": "Al", "second_percent": 24, "third": "Si", "third_percent": 24, "fourth": "P", "fourth_percent": 13, "nitrogen": 0}, "nominal_atomic_percent": {"Al": 8.73, "B": 14.18, "O": 63.64, "P": 4.73, "Si": 8.73}, "method": "One cell of this glass, which learned potentials quenched from the melt and DFT then relaxed. One cell's values scatter about the glass's. Springs kept the hot anions from pairing. So fast a quench leaves more disorder than a real glass has, and the composition may really crystallise or unmix. VASP then calculated the cells in r²SCAN+rVV10 at one k-point, without spin. A cell counts as relaxed if no force is over 0.15 eV/Å. A learned potential proposes how the ions follow a strain or a field, and directions in which it slides are pinned. That can leave one cell's modulus a fifth too high. The moduli are Voigt's averages, an upper bound. Neighbours are counted within 1.32 times the cation's usual distance to its three nearest anions, and their means are over the cations. The mean bond length averages each kind of bond's median. The formation energy is from the elements' crystals and molecules, whose runs had their own cutoff and k-meshes, with no correction. The electrons' responses are plain r²SCAN's. The spectrum is of independent electrons on a finer mesh, with the empty bands raised by HSE06's shift. Tauc's line is fitted where α is 30,000 to 200,000 per cm, and no gap is given where it ends well below the cells' lowest transitions. The index is at 633 nm, from ε∞ in a finite field, with that spectrum's dispersion.", "check_against_measurements": {"summary": "Against measurements on dense films and bulk glasses of oxides and oxynitrides, this method's mean error, and its root-mean-square error in a change, were: density 1% low and 5% (45 cases); Young's modulus 18% low and 21% (29 cases); index 1% high and 3% (34 cases); dielectric constant κ 3% low and 37% (76 cases); Tauc gap 13% low and 23% (31 cases, and 1 with no value). Over amorphous materials of all sorts, they were 1% high and 2% for 50 bond lengths, and 1% high and 13% for 53 coordination numbers. No formation energy or thermal conductivity was compared.", "properties": {"density": {"bar": "met", "least_change_taken_as_resolved": "12%"}, "Young's modulus": {"bar": "missed, with an error in a change of 21% (23% among films), against a bar of 11% and 64% for predicting no change", "least_change_taken_as_resolved": "26%"}, "refractive index": {"bar": "missed, with an error in a change of 4.1% among films, against a bar of 3.5% and 19% for predicting no change", "least_change_taken_as_resolved": "7%"}, "dielectric constant κ": {"bar": "missed, with an error in a change of 37% (45% among films), against a bar of 15% and 90% for predicting no change", "least_change_taken_as_resolved": "57%"}, "Tauc gap": {"bar": "missed, with an error in a change of 23%, against a bar of 9% and 39% for predicting no change", "least_change_taken_as_resolved": "26%"}, "mean bond length": {"bar": "missed, with an error in a change of 2.7% among films, against a bar of 2% and 22% for predicting no change", "least_change_taken_as_resolved": "4%"}, "mean coordination number": {"bar": "missed, with an error in a change of 13% (15% among films), against a bar of 10% and 69% for predicting no change", "least_change_taken_as_resolved": "17%"}}}, "atoms_in_the_cell": {"Al": 9, "B": 14, "O": 65, "P": 5, "Si": 9}, "density_g_per_cm3": 2.393, "youngs_modulus_gpa": 66.174, "mean_coordination": 3.757, "mean_bond_length_angstrom": 1.569, "formation_energy_ev_per_atom": -2.756, "static_dielectric_constant": 4.634, "refractive_index": 1.529, "tauc_gap_ev": 7.332, "bulk_modulus_gpa": 40.7, "shear_modulus_gpa": 26.922, "electronic_dielectric_constant": 2.311, "hse06_gap_between_levels_at_gamma_ev": 6.124, "failures": [], "structure_from_the_learned_potential": {"cubic_cell_side_angstrom": 10.834, "positions_angstrom": {"Al": [[3.477, 10.214, 8.874], [3.578, 7.04, 9.658], [4.656, 8.454, 2.709], [3.418, 6.071, 7.264], [6.489, 6.629, 8.615], [6.289, 1.227, 7.968], [2.443, 10.372, 3.753], [0.76, 2.875, 7.702], [3.565, 1.87, 9.44]], "B": [[5.596, 8.975, 5.981], [0.752, 4.423, 4.03], [7.222, 0.234, 0.13], [0.95, 1.26, 5.149], [9.59, 0.842, 0.553], [9.669, 3.333, 3.014], [3.272, 4.331, 3.714], [7.574, 9.589, 7.116], [8.891, 5.554, 2.003], [5.186, 10.786, 4.327], [3.197, 4.116, 8.453], [0.292, 5.616, 0.692], [9.089, 9.404, 3.218], [9.573, 0.927, 3.779]], "O": [[3.202, 7.531, 2.616], [7.365, 0.026, 7.37], [2.91, 9.568, 7.309], [4.441, 3.521, 8.96], [10.463, 8.169, 8.733], [2.365, 7.195, 6.484], [5.834, 7.563, 3.602], [0.315, 6.339, 10.216], [8.766, 10.72, 3.422], [6.82, 3.619, 4.508], [3.826, 4.397, 6.979], [8.273, 8.477, 3.748], [5.511, 2.864, 2.359], [3.614, 4.92, 2.559], [5.888, 10.058, 5.231], [7.796, 6.366, 2.166], [8.164, 6.743, 8.192], [3.809, 6.367, 0.366], [2.049, 4.554, 4.322], [6.485, 8.652, 6.956], [8.776, 4.485, 6.221], [9.435, 2.222, 0.43], [8.829, 4.281, 2.545], [5.459, 1.263, 4.302], [6.531, 4.723, 8.781], [10.492, 2.609, 9.059], [7.723, 6.186, 4.736], [0.704, 1.93, 6.293], [4.679, 0.714, 8.493], [6.502, 10.255, 10.171], [10.681, 5.23, 4.757], [4.151, 3.552, 4.409], [5.963, 2.623, 6.952], [2.03, 7.916, 9.32], [4.274, 8.873, 9.763], [1.426, 5.84, 1.486], [6.451, 3.608, 0.331], [10.106, 6.715, 6.554], [8.769, 4.184, 9.992], [4.725, 6.762, 8.231], [0.255, 4.505, 7.149], [6.132, 5.167, 6.509], [9.113, 2.152, 3.369], [4.384, 2.069, 0.266], [10.708, 0.683, 4.459], [8.827, 9.042, 7.018], [2.173, 1.005, 4.627], [6.649, 1.184, 0.989], [4.412, 8.271, 5.814], [2.483, 0.516, 9.678], [8.562, 0.019, 0.241], [10.161, 9.038, 2.464], [10.754, 0.375, 1.0], [2.297, 3.019, 8.535], [1.799, 9.978, 2.222], [0.208, 3.523, 3.186], [6.464, 7.565, 10.076], [0.227, 4.131, 0.206], [9.931, 6.016, 1.324], [4.245, 10.128, 3.532], [2.721, 5.425, 8.787], [5.466, 9.007, 1.31], [0.449, 8.76, 0.177], [2.136, 9.111, 4.966], [7.203, 2.113, 9.218]], "P": [[10.025, 3.307, 10.317], [10.157, 5.218, 6.203], [5.683, 2.399, 0.933], [2.9, 8.595, 6.151], [0.621, 7.771, 9.849]], "Si": [[7.247, 3.609, 9.737], [7.361, 7.169, 3.495], [5.711, 8.868, 10.59], [5.516, 2.827, 3.984], [0.421, 9.739, 1.501], [5.409, 3.998, 7.531], [9.319, 7.658, 7.663], [2.981, 6.204, 1.73], [7.307, 4.835, 5.459]]}}, "structure_relaxed_by_dft": {"cubic_cell_side_angstrom": 10.853, "positions_angstrom": {"Al": [[3.508, 10.248, 8.88], [3.581, 7.073, 9.668], [4.652, 8.454, 2.728], [3.442, 6.086, 7.277], [6.5, 6.632, 8.675], [6.315, 1.235, 7.978], [2.453, 10.383, 3.746], [0.773, 2.88, 7.73], [3.584, 1.878, 9.456]], "B": [[5.627, 9.003, 5.971], [0.743, 4.415, 4.047], [7.232, 0.242, 0.145], [0.95, 1.274, 5.162], [9.617, 0.84, 0.555], [9.681, 3.325, 2.986], [3.267, 4.341, 3.719], [7.602, 9.613, 7.118], [8.886, 5.559, 1.98], [5.198, 10.805, 4.32], [3.202, 4.135, 8.48], [0.278, 5.638, 0.69], [9.099, 9.401, 3.23], [9.575, 0.923, 3.79]], "O": [[3.201, 7.527, 2.644], [7.391, 0.031, 7.388], [2.946, 9.592, 7.324], [4.46, 3.536, 8.966], [10.48, 8.177, 8.75], [2.401, 7.226, 6.505], [5.839, 7.573, 3.616], [0.336, 6.353, 10.225], [8.779, 10.712, 3.466], [6.842, 3.61, 4.511], [3.833, 4.414, 6.987], [8.293, 8.456, 3.75], [5.506, 2.865, 2.359], [3.594, 4.922, 2.55], [5.928, 10.083, 5.211], [7.778, 6.354, 2.167], [8.163, 6.775, 8.226], [3.776, 6.397, 0.363], [2.042, 4.553, 4.328], [6.507, 8.684, 6.952], [8.784, 4.485, 6.247], [9.48, 2.223, 0.424], [8.845, 4.274, 2.503], [5.431, 1.271, 4.298], [6.544, 4.739, 8.8], [10.523, 2.618, 9.082], [7.739, 6.175, 4.738], [0.76, 1.949, 6.316], [4.708, 0.724, 8.508], [6.505, 10.272, 10.217], [10.686, 5.209, 4.788], [4.167, 3.58, 4.413], [5.981, 2.625, 6.96], [2.032, 7.941, 9.329], [4.286, 8.895, 9.769], [1.401, 5.859, 1.504], [6.47, 3.617, 0.335], [10.105, 6.702, 6.58], [8.789, 4.177, 10.004], [4.748, 6.781, 8.25], [0.241, 4.501, 7.176], [6.143, 5.162, 6.515], [9.128, 2.127, 3.299], [4.414, 2.081, 0.252], [10.687, 0.72, 4.517], [8.855, 9.052, 7.017], [2.155, 1.009, 4.588], [6.662, 1.2, 0.999], [4.429, 8.315, 5.812], [2.5, 0.522, 9.68], [8.574, 0.035, 0.249], [10.17, 9.053, 2.459], [10.78, 0.36, 0.999], [2.306, 3.036, 8.572], [1.802, 9.962, 2.224], [0.193, 3.526, 3.195], [6.459, 7.566, 10.134], [0.214, 4.149, 0.205], [9.916, 6.039, 1.289], [4.251, 10.132, 3.539], [2.739, 5.451, 8.805], [5.443, 9.023, 1.325], [0.449, 8.761, 0.168], [2.161, 9.15, 4.991], [7.208, 2.12, 9.24]], "P": [[10.048, 3.311, 10.335], [10.167, 5.209, 6.229], [5.7, 2.411, 0.938], [2.928, 8.626, 6.166], [0.628, 7.784, 9.856]], "Si": [[7.26, 3.62, 9.753], [7.365, 7.163, 3.501], [5.709, 8.886, 10.625], [5.522, 2.835, 3.989], [0.42, 9.736, 1.496], [5.414, 4.002, 7.537], [9.331, 7.669, 7.681], [2.962, 6.214, 1.736], [7.32, 4.829, 5.468]]}}, "run_times": ["melt and quench on the learned potential PET-MAD-S 1.6 (with VASP's single points, to correct its pressure), 6 runs (99 to 102 atoms): 3,291 to 8,667 s each on 4 vCPUs (AMD EPYC, Intel Xeon).", "r²SCAN+rVV10 relaxation in VASP, 6 runs (99 to 102 atoms): 279 to 1,005 s each on 16 vCPUs (AMD EPYC, Intel Xeon).", "r²SCAN response to a field in VASP, 4 runs (99 to 102 atoms): 610 to 2,086 s each on 16 vCPUs (AMD EPYC, Intel Xeon).", "r²SCAN response to a field in VASP (again, by damped steps, as the Born charges had missed their sum rule), 3 runs (101 to 102 atoms): 2,208 to 2,719 s each on 16 vCPUs (AMD EPYC).", "r²SCAN+rVV10 force constants in VASP, 4 runs (99 to 102 atoms): 442 to 895 s each on 16 vCPUs (AMD EPYC, Intel Xeon).", "r²SCAN+rVV10 elastic constants in VASP, 6 runs (99 to 102 atoms): 895 to 1,232 s each on 16 vCPUs (AMD EPYC, Intel Xeon).", "HSE06 levels in VASP, 4 runs (99 to 102 atoms): 123 to 436 s each on 16 vCPUs (AMD EPYC, Intel Xeon).", "r²SCAN optical spectrum in VASP, 4 runs (99 to 102 atoms): 363 to 629 s each on 16 vCPUs (AMD EPYC, Intel Xeon)."]}